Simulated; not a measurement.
{"formula": "Ni4Ga3", "space_group": "R-3", "property": "Bader charges", "method": {"name": "r²SCAN, with Bader's analysis of the density", "program": "our DFT code", "known_error": "In our tests on over 100 crystals, our DFT code's and VASP's mean charges of an element differed by 0.01 e in the median, and by about 0.3 e at most, in perchlorates, where our DFT code's match a calculation with all the electrons."}, "notes": ["Sites are numbered by element in the order of the structure's list, and are given only where an element's atoms differ by 0.05 e or more.", "A Bader charge is not an oxidation state: in a salt it's usually smaller, and in an alloy it also counts how the atoms share the space.", "Our own script averages the atoms' charges, and gives any maximum of the density on a bond between two like atoms of a non-metal or metalloid to those atoms.", "Electrons between the atoms, as in an electride, count as an atom's unless the density has a maximum there."], "structure": {"cell": {"a": 10.701, "c": 4.956}, "sites": [["Ni", "3a", 0, 0, 0], ["Ni", "3b", 0, 0, 0.5], ["Ni", "18f", 0.0485, 0.2465, 0.1777], ["Ga", "18f", 0.0456, 0.2288, 0.6866]], "relaxed_in": "r²SCAN", "starting_structure": "a calculated one from the Alexandria database"}, "values": {"mean_charges_e": {"Ni": -0.27, "Ga": 0.36}, "charges_of_unlike_sites_e": {"Ni1": -0.06, "Ni2": -0.3, "Ni3": -0.3}, "mean_basin_volumes_Å3": {"Ni": 11.8, "Ga": 11.6}}, "ground_state": {"method": "r²SCAN", "program": "our DFT code", "energy_above_hull_meV_per_atom": 42, "magnetic_order": "none"}, "run_times": {"this_property": ["Our DFT code, r²SCAN single point with Bader charges (14 atoms, 640 k-points): 21 s on 16 vCPUs (AMD EPYC)."]}}